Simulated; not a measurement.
{"formula": "V2MoSiO6", "space_group": "P1", "property": "magnetic ordering temperature, exchange couplings and magnons", "method": {"name": "r²SCAN+U (U = 1 eV on V and 2.7 eV on Mo) fit to collinear orders' energies, with a classical Monte Carlo", "program": "Our DFT code and UppASD 6.0.2", "known_error": "On oxides and fluorides with a U it was mostly too low, and came within a quarter of the measured ordering temperature for 7 of 9 in our first test but only 1 of 11 in a second, where it gave 0.1 to 2 times the measured one, and it was far too high for a ferromagnetic iodide."}, "notes": ["The couplings are from the energies of collinear orders, with the relaxed crystal held. 27 runs were made, in cells of up to 20 atoms. The k-meshes have 96 to 210 points.", "In a ferrimagnet the Curie–Weiss temperature describes only the susceptibility far above the transition, and says little about the transition itself.", "The Curie–Weiss temperature is much rougher than an ordering temperature, and can have the wrong sign where couplings compete.", "A coupling's neighbours are the number of such pairs that an atom of its first site has, on average.", "With a U the couplings and magnons may still be too strong. Classical spins order too low, which can hide that in the temperature.", "An element's sites are numbered as they come in the structure.", "The remaining notes are on the crystal's structure and ground state.", "In r²SCAN+U, our DFT code puts Mo₂O₃, of which our lists have no measured sample, 0.2 eV per Mo below a mixture of Mo and MoO₂, with the metal at its fitted energy. VASP, whose U acts on other orbitals, puts it 0.1 eV above. So the energy of a reaction in which trivalent Mo changes its valence is unsure by a few tenths of an eV per Mo, which can bear on the energy above the hull.", "The gap in r²SCAN+U may be too narrow, but a U on Mo or W can also open a gap in a crystal that is really a metal.", "r²SCAN+U can choose the wrong magnetic order, or give one to a crystal that really has none."], "caution": "Some of these results are doubtful; see the notes after them.", "structure": {"cell": {"a": 4.942, "b": 4.96, "c": 5.446, "alpha": 90.57, "beta": 116.69, "gamma": 118.88}, "sites": [["V", "1a", 0, 0, 0], ["V", "1a", 0.0035, 0.5105, 0.5127], ["Mo", "1a", 0.3901, 0.6945, 0.0889], ["Si", "1a", 0.3893, 0.1927, 0.5858], ["O", "1a", 0.2149, 0.3947, 0.3304], ["O", "1a", 0.2258, 0.286, 0.7771], ["O", "1a", 0.4897, 0.9409, 0.7787], ["O", "1a", 0.5035, 0.1057, 0.3319], ["O", "1a", 0.8311, 0.5415, 0.7751], ["O", "1a", 0.9332, 0.8231, 0.3318]], "relaxed_in": "r²SCAN+U (U = 1 eV on V and 2.7 eV on Mo)", "starting_structure": "a calculated one from the Alexandria database"}, "values": {"curie_temperature_K": 708, "mean_field_temperature_K": 1620, "curie_weiss_temperature_K": -1590, "model_keeps_the_order": true, "magnon_bandwidth_meV": 335, "spin_wave_stiffness_meV_Å2": 797, "exchange_stiffness_pJ_per_m": 6.4, "mean_spins_with_what_they_induce_μB": {"V1": 3.0, "V2": 2.0, "Mo": 3.0}, "chief_couplings": [{"pair": "V2–Mo", "distance_Å": 2.68, "neighbours": 1, "spins": "opposed", "J_meV": -102.1}, {"pair": "V2–Mo", "distance_Å": 3.55, "neighbours": 1, "spins": "opposed", "J_meV": -6.3}, {"pair": "V1–Mo", "distance_Å": 2.87, "neighbours": 1, "spins": "opposed", "J_meV": -163.0}, {"pair": "V1–Mo", "distance_Å": 2.92, "neighbours": 1, "spins": "opposed", "J_meV": -127.3}, {"pair": "V1–Mo", "distance_Å": 2.92, "neighbours": 1, "spins": "opposed", "J_meV": -126.4}, {"pair": "V1–V2", "distance_Å": 3.59, "neighbours": 1, "spins": "parallel", "J_meV": -4.0}, {"pair": "V1–V2", "distance_Å": 3.71, "neighbours": 1, "spins": "parallel", "J_meV": -5.7}, {"pair": "V1–V2", "distance_Å": 3.71, "neighbours": 1, "spins": "parallel", "J_meV": 4.7}, {"pair": "V1–V1", "distance_Å": 4.94, "neighbours": 2, "spins": "parallel", "J_meV": -10.9}]}, "ground_state": {"method": "r²SCAN+U", "program": "our DFT code", "energy_above_hull_meV_per_atom": 107, "magnetic_order": "ferrimagnetic"}, "notes_on_the_results": {"notes": ["They are fitted to E = −Σ J e·e over pairs of unit vectors, so a positive J favours parallel spins. There are 16 couplings, out to 4.9 Å, which take in those of longer bonds. Of the couplings, 7 are too small to tell from none, and taken as none. The fit has no separate term for one bond within that reach, at 4.94 Å, so its coupling is either missing or taken in by others. The fit misses the energies by 2.2 meV per spin, where those energies span 350 meV per spin. With only 7 of the couplings it misses by 4.7, so the others may be standing in for something else, and the results are rough.", "All of one atom's couplings add up to: V1 +390, V2 +103, Mo +525 meV. In such a sum each counts as positive where it favours this order. In the model, parallel spins lie 350 meV per spin above this order, with the structure held.", "In the model this order is stable against every small turn, so no spiral, canting or other order lies lower.", "The magnons are from linear spin-wave theory without anisotropy. Their stiffness is the geometric mean of three principal values that run from 210 to 1700 meV Å².", "With the same couplings, quantum spins that all had one S would have mean-field and Curie–Weiss temperatures (S + 1)/S times as large as these classical ones. But the model's moments differ in size, and if the real spins do too, no such factor holds.", "The remaining notes are on the crystal's structure and ground state.", "The lowest calculated mixture of competing phases rests on the fitted energy of Mo, with which that metal's compounds are usually off by 0.1 eV for each of its atoms, and seldom by over 0.3. Alloys and other metal-rich compounds of Mo are left out in r²SCAN+U, and one of them might lower the mixture."]}, "run_times": {"this_property": ["Our DFT code, r²SCAN+U single point, 27 runs (spin-polarised): from 12 s (10 atoms, 210 k-points) to 42 s (20 atoms, 108 k-points) on 16 vCPUs (AMD EPYC), summing to 12 min.", "UppASD, classical Heisenberg Monte Carlo temperature scan with the model's ground state and spin waves (3 spins and 9 couplings per cell, supercells of some thousands of spins): 18 s on 16 vCPUs (Intel Xeon).", "Together these used 3.3 vCPU-hours."]}}